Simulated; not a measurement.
{"formula": "CoC6O2N6H8", "space_group": "C2/m", "property": "relaxed structure and formation energy", "method": {"name": "r²SCAN+rVV10", "program": "dft", "known_error": "On molecular and organic crystals with hydrogen in our tests, none with a Hubbard U, it put 14 formation energies 0.1 eV per atom below their measured enthalpies, and made volumes 5% too small, on average. Its competing phases and elements may have used one too. Put on one zero, their energies agreed within 0.13 meV per atom in nine of ten, but about one magnetic run in fifty ended in another state."}, "notes": ["The hull is built from a list of measured and predicted phases of these elements, in the same method. Most of those were relaxed by a learned potential and then loosely by DFT, which in a few left the potential's cell as it was.", "In our tests the cohesive energies of 22 transition metals missed by 0.4 eV per atom on average, and a compound carries its elements' errors in proportion.", "The formation energy leaves out zero-point energy, which matters with so much hydrogen.", "An organic compound can lie far above the hull and still keep, since its bonds change only over high barriers.", "A label such as C1 counts that element's sites, in the structure's order.", "The formation energy is relative to ferromagnetic fcc Co (lower in r²SCAN+rVV10 than its usual form), graphite, O₂ molecules, N₂ molecules and H₂ molecules.", "Our list of phases has no other structure of this formula, so none was compared.", "Without a U, the gap in r²SCAN+rVV10 of a compound with moments on an open d shell can be several times too narrow.", "r²SCAN+rVV10 can choose the wrong magnetic order, or give one to a crystal that really has none."], "caution": "Some of these results are doubtful; see the notes after them.", "values": {"formation_energy_eV_per_atom": -0.117, "energy_above_hull_meV_per_atom": 290, "cohesive_energy_eV_per_atom": 4.66, "band_gap_eV": 1.49, "gap_is_direct": false, "least_direct_gap_eV": 1.55, "density_g_per_cm3": 1.78, "volume_Å3_per_atom": 10.36, "magnetic_order": "ferromagnetic", "kind_of_order_is_decided_in_this_method": false, "net_moment_μB_per_formula_unit": 3.0, "dimensions_of_bonding": 1, "is_polar": false, "nearest_neighbours_Å": {"O–H": 0.98, "C–H": 1.09, "C–N": 1.16, "Co–O": 2.04}, "neighbours": {"Co": "2 O at 2.04 Å and 4 N at 2.08 Å [CoO₂N₄ octahedron]", "C1": "3 H at 1.09 Å and 1 O at 1.43 Å", "C2": "2 N at 1.16 and 1.30 Å (175° apart)", "O": "1 H at 0.98 Å, 1 C at 1.43 Å and 1 Co at 2.04 Å (C–O–Co 130°)", "N1": "2 C at 1.30 Å (120° apart)", "N2": "1 C at 1.16 Å and 1 Co at 2.08 Å (C–N–Co 158°)", "H1 and H3": "1 C at 1.09 Å", "H2": "1 O at 0.98 Å, facing 1 N at 1.76 Å (O–H···N 174°)"}, "lowest_mixture_of_other_formulas": [{"formula": "C3H6N6", "space_group": "P2_1/c", "share_of_atoms": 0.543, "formation_energy_eV_per_atom": -0.23}, {"formula": "NH4CH2O2N", "space_group": "Ibam", "share_of_atoms": 0.239, "formation_energy_eV_per_atom": -0.731, "structure_is_from": "the Materials Project"}, {"formula": "C", "share_of_atoms": 0.13}, {"formula": "Co3O4", "space_group": "Fd-3m", "share_of_atoms": 0.076, "formation_energy_eV_per_atom": -1.409, "structure_is_from": "the Materials Project"}, {"formula": "Co", "share_of_atoms": 0.011}], "energy_above_that_mixture_meV_per_atom": 290}, "measured": ["Measured at an unlisted temperature: a = 12.356 Å, b = 7.309 Å, c = 6.508 Å and β = 120.80° (Zhou et al., Acta Crystallographica E, 2004; COD 2204249). The relaxed volume is 5.6% smaller. In the measured cell, the relaxed fractional coordinates put every atom but H within 0.13 Å of its measured place, and every H within 0.27 Å. A measured place of H is often rough, above all where it was found with X-rays, which hardly see H and put it too near the atom that it is bonded to.", "Measured: volume 10.98 Å³/atom (293 K, diffraction)."], "structure": {"cell": {"a": 11.84, "b": 7.31, "c": 6.358, "beta": 120}, "sites": [["Co", "2a", 0, 0, 0], ["C", "4i", 0.23, 0, 0.8824], ["C", "8j", 0.0838, 0.3456, 0.3516], ["O", "4i", 0.1853, 0, 0.0535], ["N", "4i", 0.3763, 0, 0.5326], ["N", "8j", 0.0533, 0.2012, 0.2634], ["H", "4i", 0.1444, 0, 0.7016], ["H", "4i", 0.2581, 0, 0.222], ["H", "8j", 0.2119, 0.3774, 0.0946]], "relaxed_in": "r²SCAN+rVV10", "before_relaxation": {"source": "a measured one from the Crystallography Open Database", "space_group": "C2/m", "cell": {"a": 12.356, "b": 7.309, "c": 6.508, "beta": 120.8}, "sites": [["Co", "2a", 0, 0, 0], ["C", "4i", 0.2188, 0, 0.879], ["C", "8j", 0.0873, 0.3465, 0.3544], ["O", "4i", 0.179, 0, 0.048], ["N", "4i", 0.3734, 0, 0.5251], ["N", "8j", 0.0579, 0.2069, 0.2629], ["H", "4i", 0.148, 0, 0.722], ["H", "4i", 0.243, 0, 0.187], ["H", "8j", 0.2326, 0.3976, 0.116]]}}, "notes_on_the_results": {"notes": ["DFT reaches this structure both by itself and after a learned potential has taken the relaxation's first steps. No distortion of lower symmetry was looked for, except any that an order of spins or orbitals brings, so the crystal may be unstable against one.", "Another state ties with parallel spins, which are shown by convention.", "The lowest orders that were compared lie within 1 meV per magnetic atom of each other, so in this method the crystal would order only below about 10 K, if at all, unless other pairs of spins couple more strongly.", "Its volume ends 6% smaller than in the measured structure from which it began. The calculation leaves out thermal and zero-point expansion.", "The strongest bonds, judged by their lengths, form chains, and the shortest contact between those is N–H at 1.76 Å. Between atoms other than H it is O–N at 2.74 Å.", "The magnetic order is undecided, since the lowest states are too close to rank with confidence.", "The gap depends on the order: in r²SCAN+rVV10 and on the same k-points, another state, with opposed spins and no net moment, has a gap that is 0.27 eV wider.", "The band gap is indirect, from the zone-boundary point k = (0, 0, 0.5) to the zone-boundary point k = (1, 0, −0.5). Both edges of the gap belong to the minority spin. The least direct gap within one spin lies at the zone-boundary point k = (0, 0, 0.5). Here k is in the reciprocal axes of the conventional cell."]}, "run_times": {"relaxation_and_ground_state": ["The learned potential PET-OMat, first guess at the structure, which DFT may not use (23 atoms): 17 s on 4 vCPUs (AMD EPYC).", "r²SCAN+rVV10 single point, 10 runs (spin-polarised): from 5 s (23 atoms, 48 k-points, light settings) to 13 s (46 atoms, 24 k-points, light settings) on 16 vCPUs (AMD EPYC), summing to 88 s.", "r²SCAN+rVV10 single point (23 atoms, 48 k-points, light settings): 10 s on 4 vCPUs (AMD EPYC).", "r²SCAN+rVV10 relaxation, 5 runs (spin-polarised): from 7 s (23 atoms, 48 k-points, 2 steps) to 28 s (46 atoms, 90 k-points, 2 steps) on 16 vCPUs (AMD EPYC), summing to 87 s.", "r²SCAN+rVV10 single point with band energies, 2 runs (23 atoms, 180 k-points, spin-polarised): 12 s (bands at 33 k-points) and 20 s (bands at 75 k-points) on 16 vCPUs (AMD EPYC).", "Together these used 57 vCPU-minutes."]}}